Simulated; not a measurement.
{"material": "amorphous Zr₀.₈Hf₀.₂O₂ on Ga₂AsSb", "family": "amorphous insulators on silicon, germanium and other cubic channels", "design": {"channel": "Ga2AsSb", "host": "Zr", "guest": "Hf", "share": 0.2, "nitrogen": 0}, "what": "one periodic stack of amorphous Zr₀.₈Hf₀.₂O₂ and Ga₂AsSb(001), with two interfaces", "formula": "Ga48Hf9Zr36As20O102Sb20", "method": "A stack is periodic, with two abrupt interfaces on Ga₂AsSb(001), and has no native oxide, interlayer, hydrogen or fixed charge. Both of the channel's faces end in Ga. The insulator has just enough extra anions to take the electrons of the faces' cut bonds. The channel is an unstrained, ordered cell of eight atoms, and not a random alloy. The insulator was melted and quenched between the faces by the learned potential PET-MAD, with every mass set to 25 u, under restraints that keep the channel whole, its back bonds free of anions, the anions apart and the film unpolarised. Then r²SCAN relaxed it for up to about eight steps at one k-point, with the channel's inner planes held, and lined up the two sides by the potentials at their atoms. The insulator's edges are medians over 6 cells of the glass alone, which PET-MAD quenched and r²SCAN relaxed. They are from PBE0 with 1/ε∞ of exact exchange, in one snapshot of PET-MAD's zero-point and 300 K vibrations. The channel's edges are HSE06's at r²SCAN's lattice, with the valence edge raised as spin–orbit coupling raises r²SCAN's. The code is our DFT code, but for the channel's lattice and spin–orbit shift and the glass's ε∞, which are VASP's.", "check_against_measurements": {"summary": "This method failed its check, against internal photoemission from one group on 12 channels and photoemission from seven groups on silicon. Between channels, a change in the insulator's conduction edge over the channel's valence edge was 0.68 eV off (root mean square), where 0.5 was allowed and predicting no change gives 0.70. A change of insulator was 0.69 eV off for electrons, against 0.64, and 0.87 for holes, against 0.92. Without silica, both were about twice as far off as predicting no change. Against internal photoemission, the conduction edges of insulators other than silica lay 0.5 eV too low on silicon, on average, and 0.5 eV too high on germanium. Barriers for holes were 0.7 eV too high on average, and Al₂O₃'s and HfO₂'s on silicon 0.9 to 2.3 eV too high. Nine of the alloy channels weren't compared, SiGe among them. The channel's gap, which the barrier for electrons subtracts, is unchecked, as are the density, the permittivity and the bonds.", "properties": {}}, "caveats": ["The potential feels no long-range field, and it sets where the ions near the interface end up, and so the interface's dipole. Melting eight pairs again in r²SCAN moved their mean barriers by up to 0.7 eV, and the standard errors leave that out.", "A stack has a gap if r²SCAN gives it over 0.3 eV at its one k-point. The others are averaged in, and the mean is unsound if they are the majority.", "By our own rule, a cell is partly crystallised if its cations' strongest Bragg peak is over half a perfect crystal's. Glassy ones have 0.15 to 0.4 of it, and some lie between.", "The hybrid's gaps of these glasses can miss those of real films by about 2 eV either way. Silica's is 9.9 eV against a measured 8.9 (Afanas'ev and Stesmans, 2000)."], "this_stack": {"electron_barrier_ev": 2.113, "hole_barrier_ev": 3.005, "r2scan_gap_at_one_k_point_ev": 1.377}, "mean_of_all_stacks": {"electron_barrier_ev": 1.904, "hole_barrier_ev": 3.216, "percent_with_a_gap": 100.0}, "partly_crystallised": false, "strongest_bragg_peak_of_the_cations": 0.327, "mean_atom_of_the_channel_faces": {"bonds_to_insulator_anions": 2.0, "bonds_to_insulator_cations": 0.062, "bonds_along_the_face": 0.0, "share_with_under_four_bonds": 0.0}, "largest_force_left_ev_angstrom": 0.053, "quench_ps": 13.8, "structure_from_learned_potential": {"lattice_angstrom": [[11.814, 0.0, 0.0], [0.0, 11.814, 0.0], [0.0, 0.0, 30.789]], "sites_fractional": [["Ga", 0.9914, 0.9573, 0.4885], ["Ga", 0.2706, 0.2981, 0.4899], ["Ga", 0.9949, 0.476, 0.4616], ["Ga", 0.2655, 0.786, 0.4823], ["Ga", 0.4807, 0.9667, 0.4909], ["Ga", 0.7859, 0.2837, 0.4783], ["Ga", 0.5037, 0.4804, 0.4788], ["Ga", 0.7661, 0.7768, 0.4839], ["As", 0.1421, 0.3692, 0.4272], ["Sb", 0.3758, 0.1294, 0.4441], ["As", 0.1282, 0.8786, 0.4327], ["Sb", 0.3773, 0.629, 0.4369], ["As", 0.6342, 0.3729, 0.4308], ["Sb", 0.884, 0.1147, 0.4374], ["As", 0.626, 0.8806, 0.4356], ["Sb", 0.8638, 0.63, 0.4296], ["Ga", 0.0122, 0.2423, 0.3849], ["Ga", 0.2463, 0.0099, 0.387], ["Ga", 0.011, 0.7509, 0.3845], ["Ga", 0.2469, 0.5075, 0.3835], ["Ga", 0.5081, 0.2442, 0.3871], ["Ga", 0.7408, 0.0039, 0.3859], ["Ga", 0.5135, 0.751, 0.3864], ["Ga", 0.7367, 0.5008, 0.3818], ["As", 0.125, 0.125, 0.3357], ["Sb", 0.375, 0.375, 0.3357], ["As", 0.125, 0.625, 0.3357], ["Sb", 0.375, 0.875, 0.3357], ["As", 0.625, 0.125, 0.3357], ["Sb", 0.875, 0.375, 0.3357], ["As", 0.625, 0.625, 0.3357], ["Sb", 0.875, 0.875, 0.3357], ["Ga", 0.0087, 0.0, 0.2878], ["Ga", 0.2413, 0.25, 0.2878], ["Ga", 0.0087, 0.5, 0.2878], ["Ga", 0.2413, 0.75, 0.2878], ["Ga", 0.5087, 0.0, 0.2878], ["Ga", 0.7413, 0.25, 0.2878], ["Ga", 0.5087, 0.5, 0.2878], ["Ga", 0.7413, 0.75, 0.2878], ["As", 0.125, 0.375, 0.2398], ["Sb", 0.375, 0.125, 0.2398], ["As", 0.125, 0.875, 0.2398], ["Sb", 0.375, 0.625, 0.2398], ["As", 0.625, 0.375, 0.2398], ["Sb", 0.875, 0.125, 0.2398], ["As", 0.625, 0.875, 0.2398], ["Sb", 0.875, 0.625, 0.2398], ["Ga", 0.0087, 0.25, 0.1918], ["Ga", 0.2413, 0.0, 0.1918], ["Ga", 0.0087, 0.75, 0.1918], ["Ga", 0.2413, 0.5, 0.1918], ["Ga", 0.5087, 0.25, 0.1918], ["Ga", 0.7413, 0.0, 0.1918], ["Ga", 0.5087, 0.75, 0.1918], ["Ga", 0.7413, 0.5, 0.1918], ["As", 0.125, 0.125, 0.1439], ["Sb", 0.375, 0.375, 0.1439], ["As", 0.125, 0.625, 0.1439], ["Sb", 0.375, 0.875, 0.1439], ["As", 0.625, 0.125, 0.1439], ["Sb", 0.875, 0.375, 0.1439], ["As", 0.625, 0.625, 0.1439], ["Sb", 0.875, 0.875, 0.1439], ["Ga", 0.0048, 0.0039, 0.0949], ["Ga", 0.2459, 0.25, 0.0943], ["Ga", 0.0025, 0.5038, 0.0963], ["Ga", 0.2388, 0.7564, 0.0951], ["Ga", 0.5039, 0.0041, 0.0945], ["Ga", 0.7426, 0.2512, 0.0941], ["Ga", 0.5054, 0.5005, 0.0957], ["Ga", 0.7447, 0.749, 0.0956], ["As", 0.1233, 0.3824, 0.0499], ["Sb", 0.3819, 0.1341, 0.0413], ["As", 0.1246, 0.8868, 0.0472], ["Sb", 0.3698, 0.6268, 0.0474], ["As", 0.6227, 0.3778, 0.0486], ["Sb", 0.8752, 0.1281, 0.0423], ["As", 0.6287, 0.8797, 0.0487], ["Sb", 0.8675, 0.6199, 0.0452], ["Ga", 0.0307, 0.2482, 0.0002], ["Ga", 0.2197, 0.0354, 0.9976], ["Ga", 0.0103, 0.7501, 0.0046], ["Ga", 0.2057, 0.5311, 0.0023], ["Ga", 0.5276, 0.2591, 0.9929], ["Ga", 0.7182, 0.0185, 0.9968], ["Ga", 0.5311, 0.7327, 0.0065], ["Ga", 0.7129, 0.5101, 0.9968], ["O", 0.5471, 0.0891, 0.631], ["O", 0.3459, 0.9446, 0.7759], ["O", 0.2586, 0.7782, 0.906], ["O", 0.7403, 0.9642, 0.9395], ["O", 0.0262, 0.2083, 0.7019], ["Zr", 0.4003, 0.8982, 0.915], ["O", 0.4079, 0.5342, 0.5919], ["O", 0.3953, 0.3253, 0.6296], ["O", 0.5675, 0.2357, 0.8853], ["O", 0.5729, 0.9928, 0.5388], ["O", 0.0744, 0.5608, 0.5904], ["Zr", 0.1228, 0.144, 0.5739], ["O", 0.2585, 0.3418, 0.7186], ["Zr", 0.7856, 0.3246, 0.7708], ["O", 0.4951, 0.2219, 0.5666], ["O", 0.0737, 0.4651, 0.6795], ["Zr", 0.1675, 0.579, 0.646], ["O", 0.4331, 0.7792, 0.6861], ["O", 0.3946, 0.3871, 0.5099], ["Zr", 0.1693, 0.6398, 0.9109], ["O", 0.6961, 0.1893, 0.7425], ["O", 0.4662, 0.7074, 0.7844], ["O", 0.7441, 0.2142, 0.6226], ["Zr", 0.6093, 0.3755, 0.8424], ["Hf", 0.7962, 0.5941, 0.8525], ["O", 0.0354, 0.059, 0.7968], ["O", 0.9415, 0.5834, 0.8112], ["O", 0.0605, 0.5427, 0.5102], ["O", 0.3167, 0.2258, 0.9067], ["O", 0.7677, 0.427, 0.9519], ["O", 0.4288, 0.3722, 0.8446], ["O", 0.4606, 0.3584, 0.9558], ["O", 0.0315, 0.0154, 0.5424], ["Zr", 0.5572, 0.6596, 0.9088], ["O", 0.5761, 0.3064, 0.6794], ["Hf", 0.7533, 0.7526, 0.6669], ["O", 0.6419, 0.8829, 0.6514], ["Zr", 0.4249, 0.6556, 0.6387], ["O", 0.8639, 0.5648, 0.5579], ["O", 0.3229, 0.537, 0.6714], ["O", 0.8131, 0.9607, 0.7602], ["Zr", 0.6985, 0.6013, 0.5748], ["Zr", 0.2045, 0.0302, 0.8063], ["O", 0.7207, 0.2281, 0.5267], ["O", 0.1658, 0.2707, 0.5336], ["O", 0.9585, 0.9712, 0.8887], ["O", 0.7563, 0.9919, 0.5815], ["O", 0.2262, 0.0984, 0.7423], ["Zr", 0.4161, 0.3928, 0.6939], ["Hf", 0.6834, 0.0698, 0.7917], ["O", 0.0504, 0.7881, 0.7666], ["Zr", 0.6503, 0.1373, 0.5705], ["O", 0.6292, 0.8915, 0.7934], ["O", 0.419, 0.4831, 0.758], ["Zr", 0.0109, 0.8079, 0.7054], ["Zr", 0.2749, 0.8716, 0.5843], ["O", 0.5852, 0.5084, 0.5294], ["O", 0.4902, 0.7964, 0.8709], ["O", 0.3109, 0.1796, 0.8119], ["Zr", 0.6771, 0.1106, 0.9058], ["O", 0.4865, 0.7935, 0.9542], ["O", 0.0013, 0.281, 0.8601], ["O", 0.991, 0.0829, 0.6219], ["O", 0.829, 0.1009, 0.6858], ["O", 0.6301, 0.5326, 0.8725], ["Zr", 0.3291, 0.3609, 0.7874], ["O", 0.8866, 0.8711, 0.6613], ["O", 0.7411, 0.708, 0.9004], ["Zr", 0.1764, 0.0704, 0.6787], ["O", 0.1469, 0.8787, 0.8349], ["Zr", 0.0895, 0.3615, 0.7269], ["Zr", 0.6869, 0.4369, 0.6639], ["Hf", 0.4224, 0.1454, 0.8645], ["Zr", 0.7629, 0.7886, 0.774], ["Hf", 0.933, 0.1162, 0.8505], ["O", 0.5521, 0.0349, 0.7191], ["O", 0.3294, 0.9884, 0.8608], ["O", 0.2007, 0.9405, 0.6362], ["Hf", 0.9067, 0.222, 0.6485], ["O", 0.6702, 0.7422, 0.5298], ["O", 0.6982, 0.6441, 0.8011], ["O", 0.9103, 0.8242, 0.51], ["O", 0.2773, 0.715, 0.6141], ["O", 0.6478, 0.4377, 0.7765], ["O", 0.9497, 0.5119, 0.8899], ["Hf", 0.5646, 0.5932, 0.756], ["O", 0.3661, 0.8749, 0.5142], ["O", 0.2363, 0.4927, 0.9455], ["O", 0.3606, 0.0704, 0.6771], ["O", 0.2026, 0.1876, 0.6315], ["O", 0.2542, 0.9642, 0.9458], ["O", 0.8596, 0.7346, 0.7217], ["O", 0.1344, 0.1518, 0.9722], ["Hf", 0.4834, 0.4032, 0.5709], ["Zr", 0.4061, 0.1024, 0.7493], ["Zr", 0.0327, 0.7317, 0.825], ["O", 0.0227, 0.8028, 0.594], ["O", 0.1398, 0.6023, 0.8479], ["O", 0.5774, 0.6953, 0.6076], ["Zr", 0.4828, 0.9274, 0.6694], ["O", 0.0144, 0.3179, 0.9462], ["O", 0.7592, 0.5884, 0.6458], ["Zr", 0.9316, 0.0722, 0.7405], ["O", 0.0504, 0.9762, 0.7098], ["O", 0.1129, 0.6498, 0.9775], ["O", 0.1137, 0.7035, 0.6791], ["O", 0.1764, 0.7697, 0.5326], ["O", 0.5133, 0.0787, 0.8083], ["Zr", 0.4684, 0.8568, 0.8088], ["O", 0.2804, 0.0665, 0.5695], ["O", 0.4383, 0.2668, 0.7467], ["O", 0.814, 0.3446, 0.6934], ["O", 0.9066, 0.3763, 0.4982], ["O", 0.781, 0.775, 0.5987], ["O", 0.7574, 0.0379, 0.851], ["O", 0.8627, 0.1695, 0.7917], ["O", 0.1657, 0.4158, 0.7866], ["O", 0.6351, 0.1471, 0.973], ["O", 0.793, 0.4112, 0.8462], ["Zr", 0.0398, 0.448, 0.8319], ["O", 0.6521, 0.7208, 0.7234], ["Zr", 0.6585, 0.1537, 0.6803], ["O", 0.9545, 0.377, 0.7726], ["Zr", 0.8502, 0.8455, 0.9104], ["O", 0.6396, 0.4384, 0.6018], ["Zr", 0.9793, 0.4388, 0.5563], ["O", 0.8626, 0.7767, 0.835], ["O", 0.4401, 0.8862, 0.6044], ["O", 0.5497, 0.5266, 0.6901], ["O", 0.6113, 0.6192, 0.9748], ["O", 0.0379, 0.7631, 0.8967], ["Hf", 0.3601, 0.4105, 0.9094], ["Zr", 0.0251, 0.6969, 0.5465], ["O", 0.9181, 0.8235, 0.9663], ["Zr", 0.3842, 0.1594, 0.6138], ["Zr", 0.6293, 0.8602, 0.5814], ["Zr", 0.8743, 0.3662, 0.9104], ["O", 0.1932, 0.3864, 0.8747], ["O", 0.1239, 0.0945, 0.8722], ["O", 0.6796, 0.2412, 0.8168], ["O", 0.8278, 0.1961, 0.9018], ["Zr", 0.9113, 0.9288, 0.6006], ["O", 0.4165, 0.5705, 0.9034], ["O", 0.9816, 0.3027, 0.596], ["Zr", 0.1314, 0.9182, 0.8963], ["Zr", 0.1422, 0.2444, 0.9052], ["O", 0.5099, 0.0301, 0.9046]]}, "structure_after_r2scan": {"lattice_angstrom": [[11.814, 0.0, 0.0], [0.0, 11.814, 0.0], [0.0, 0.0, 30.789]], "sites_fractional": [["Ga", 0.9878, 0.9528, 0.4876], ["Ga", 0.2574, 0.3048, 0.49], ["Ga", 0.9883, 0.4768, 0.4593], ["Ga", 0.2574, 0.7785, 0.4806], ["Ga", 0.4682, 0.965, 0.4904], ["Ga", 0.783, 0.2811, 0.4776], ["Ga", 0.4994, 0.4768, 0.4771], ["Ga", 0.7612, 0.7776, 0.4826], ["As", 0.1365, 0.3705, 0.4253], ["Sb", 0.3671, 0.1311, 0.445], ["As", 0.1246, 0.8764, 0.4317], ["Sb", 0.3764, 0.6278, 0.4363], ["As", 0.6312, 0.3696, 0.4301], ["Sb", 0.8819, 0.1126, 0.4371], ["As", 0.6203, 0.882, 0.4351], ["Sb", 0.8592, 0.6309, 0.4289], ["Ga", 0.0091, 0.2392, 0.3844], ["Ga", 0.2442, 0.0095, 0.3869], ["Ga", 0.009, 0.749, 0.3839], ["Ga", 0.2468, 0.5078, 0.3829], ["Ga", 0.5048, 0.241, 0.387], ["Ga", 0.7391, 0.0028, 0.3856], ["Ga", 0.5128, 0.7498, 0.3859], ["Ga", 0.734, 0.4986, 0.3815], ["As", 0.125, 0.125, 0.3357], ["Sb", 0.375, 0.375, 0.3357], ["As", 0.125, 0.625, 0.3357], ["Sb", 0.375, 0.875, 0.3357], ["As", 0.625, 0.125, 0.3357], ["Sb", 0.875, 0.375, 0.3357], ["As", 0.625, 0.625, 0.3357], ["Sb", 0.875, 0.875, 0.3357], ["Ga", 0.0087, 0.0, 0.2878], ["Ga", 0.2413, 0.25, 0.2878], ["Ga", 0.0087, 0.5, 0.2878], ["Ga", 0.2413, 0.75, 0.2878], ["Ga", 0.5087, 0.0, 0.2878], ["Ga", 0.7413, 0.25, 0.2878], ["Ga", 0.5087, 0.5, 0.2878], ["Ga", 0.7413, 0.75, 0.2878], ["As", 0.125, 0.375, 0.2398], ["Sb", 0.375, 0.125, 0.2398], ["As", 0.125, 0.875, 0.2398], ["Sb", 0.375, 0.625, 0.2398], ["As", 0.625, 0.375, 0.2398], ["Sb", 0.875, 0.125, 0.2398], ["As", 0.625, 0.875, 0.2398], ["Sb", 0.875, 0.625, 0.2398], ["Ga", 0.0087, 0.25, 0.1918], ["Ga", 0.2413, 0.0, 0.1918], ["Ga", 0.0087, 0.75, 0.1918], ["Ga", 0.2413, 0.5, 0.1918], ["Ga", 0.5087, 0.25, 0.1918], ["Ga", 0.7413, 0.0, 0.1918], ["Ga", 0.5087, 0.75, 0.1918], ["Ga", 0.7413, 0.5, 0.1918], ["As", 0.125, 0.125, 0.1439], ["Sb", 0.375, 0.375, 0.1439], ["As", 0.125, 0.625, 0.1439], ["Sb", 0.375, 0.875, 0.1439], ["As", 0.625, 0.125, 0.1439], ["Sb", 0.875, 0.375, 0.1439], ["As", 0.625, 0.625, 0.1439], ["Sb", 0.875, 0.875, 0.1439], ["Ga", 0.0062, 0.002, 0.0947], ["Ga", 0.2472, 0.2478, 0.094], ["Ga", 0.0041, 0.5014, 0.0958], ["Ga", 0.2422, 0.7523, 0.0951], ["Ga", 0.5049, 0.0024, 0.0946], ["Ga", 0.744, 0.2497, 0.0938], ["Ga", 0.5057, 0.4988, 0.0951], ["Ga", 0.7447, 0.748, 0.096], ["As", 0.1246, 0.3778, 0.0489], ["Sb", 0.3808, 0.1269, 0.0409], ["As", 0.1276, 0.8817, 0.0477], ["Sb", 0.3689, 0.6218, 0.0455], ["As", 0.6223, 0.3742, 0.0479], ["Sb", 0.8761, 0.1246, 0.0417], ["As", 0.6271, 0.8755, 0.0484], ["Sb", 0.8666, 0.619, 0.0455], ["Ga", 0.0364, 0.2375, 1.0], ["Ga", 0.2227, 0.0223, 0.9959], ["Ga", 0.0126, 0.7462, 0.0057], ["Ga", 0.2057, 0.5245, 0.0], ["Ga", 0.525, 0.2507, 0.9935], ["Ga", 0.7185, 0.0128, 0.9975], ["Ga", 0.5299, 0.7293, 0.0053], ["Ga", 0.7156, 0.5073, 0.9971], ["O", 0.5404, 0.0818, 0.6279], ["O", 0.3414, 0.9348, 0.7735], ["O", 0.2348, 0.76, 0.9055], ["O", 0.7411, 0.9557, 0.9405], ["O", 0.0203, 0.1962, 0.7006], ["Zr", 0.391, 0.8827, 0.9124], ["O", 0.4082, 0.5256, 0.5905], ["O", 0.3891, 0.3187, 0.6279], ["O", 0.5694, 0.223, 0.8826], ["O", 0.5674, 0.9857, 0.5362], ["O", 0.0753, 0.5435, 0.5879], ["Zr", 0.112, 0.1469, 0.5731], ["O", 0.2568, 0.3324, 0.7174], ["Zr", 0.7831, 0.3165, 0.7641], ["O", 0.4946, 0.2189, 0.5649], ["O", 0.0732, 0.4514, 0.6782], ["Zr", 0.167, 0.5634, 0.6436], ["O", 0.4253, 0.7726, 0.6819], ["O", 0.3878, 0.3859, 0.5088], ["Zr", 0.1363, 0.6131, 0.9087], ["O", 0.6855, 0.1807, 0.7402], ["O", 0.4594, 0.6997, 0.78], ["O", 0.7405, 0.2029, 0.6208], ["Zr", 0.6125, 0.368, 0.8428], ["Hf", 0.7811, 0.5977, 0.8458], ["O", 0.0301, 0.0467, 0.7957], ["O", 0.935, 0.5676, 0.815], ["O", 0.066, 0.5374, 0.5063], ["O", 0.3184, 0.2107, 0.9049], ["O", 0.7788, 0.4271, 0.9531], ["O", 0.4322, 0.3612, 0.843], ["O", 0.4585, 0.3445, 0.9544], ["O", 0.0259, 0.0146, 0.5411], ["Zr", 0.5551, 0.6512, 0.9084], ["O", 0.5735, 0.2995, 0.677], ["Hf", 0.7481, 0.744, 0.6622], ["O", 0.6373, 0.8753, 0.6471], ["Zr", 0.4301, 0.6412, 0.6382], ["O", 0.8695, 0.5628, 0.5531], ["O", 0.3219, 0.5265, 0.6706], ["O", 0.8046, 0.9563, 0.7574], ["Zr", 0.7054, 0.5928, 0.5713], ["Zr", 0.1998, 0.0184, 0.8053], ["O", 0.7172, 0.2201, 0.5249], ["O", 0.1402, 0.295, 0.5334], ["O", 0.9496, 0.961, 0.8849], ["O", 0.7515, 0.9808, 0.578], ["O", 0.2192, 0.0869, 0.74], ["Zr", 0.413, 0.3825, 0.6923], ["Hf", 0.6793, 0.0647, 0.79], ["O", 0.0542, 0.7658, 0.7606], ["Zr", 0.6461, 0.1284, 0.5682], ["O", 0.6199, 0.8875, 0.7915], ["O", 0.4218, 0.4699, 0.7563], ["Zr", 0.0065, 0.7949, 0.7006], ["Zr", 0.2688, 0.8446, 0.581], ["O", 0.5849, 0.5007, 0.5268], ["O", 0.4795, 0.7793, 0.8688], ["O", 0.3067, 0.1673, 0.8101], ["Zr", 0.6754, 0.1017, 0.9069], ["O", 0.4841, 0.7867, 0.9525], ["O", 0.0016, 0.2679, 0.8587], ["O", 0.9875, 0.0716, 0.6209], ["O", 0.8228, 0.0922, 0.6852], ["O", 0.6217, 0.535, 0.8656], ["Zr", 0.3297, 0.3476, 0.7867], ["O", 0.8831, 0.8612, 0.6563], ["O", 0.7436, 0.7027, 0.8975], ["Zr", 0.1713, 0.0585, 0.6753], ["O", 0.1379, 0.8667, 0.8331], ["Zr", 0.0881, 0.3487, 0.7258], ["Zr", 0.6844, 0.4298, 0.6606], ["Hf", 0.4233, 0.1305, 0.8626], ["Zr", 0.7532, 0.7878, 0.7683], ["Hf", 0.9257, 0.1088, 0.8484], ["O", 0.5445, 0.0248, 0.7149], ["O", 0.3322, 0.9716, 0.8567], ["O", 0.2002, 0.9404, 0.6272], ["Hf", 0.9015, 0.2083, 0.6467], ["O", 0.6639, 0.7342, 0.5271], ["O", 0.6854, 0.6446, 0.7962], ["O", 0.9038, 0.8239, 0.5105], ["O", 0.2777, 0.6989, 0.6121], ["O", 0.6564, 0.4353, 0.7749], ["O", 0.996, 0.491, 0.8956], ["Hf", 0.5593, 0.5863, 0.7527], ["O", 0.3551, 0.8702, 0.5134], ["O", 0.2321, 0.4827, 0.9429], ["O", 0.353, 0.0597, 0.6741], ["O", 0.1932, 0.1827, 0.6313], ["O", 0.2485, 0.9508, 0.9433], ["O", 0.8535, 0.7288, 0.7178], ["O", 0.14, 0.141, 0.9723], ["Hf", 0.4847, 0.3969, 0.568], ["Zr", 0.3986, 0.0904, 0.7461], ["Zr", 0.0281, 0.7197, 0.8198], ["O", 0.0219, 0.7919, 0.5906], ["O", 0.1387, 0.5944, 0.8425], ["O", 0.5812, 0.6843, 0.6067], ["Zr", 0.4772, 0.9198, 0.6644], ["O", 0.019, 0.2996, 0.9454], ["O", 0.7611, 0.5785, 0.6427], ["Zr", 0.9311, 0.0614, 0.7386], ["O", 0.0476, 0.9622, 0.7069], ["O", 0.1044, 0.6374, 0.9778], ["O", 0.1068, 0.6913, 0.6725], ["O", 0.1697, 0.7555, 0.53], ["O", 0.5101, 0.0772, 0.8053], ["Zr", 0.4607, 0.8456, 0.8072], ["O", 0.2738, 0.1013, 0.5614], ["O", 0.4336, 0.2543, 0.7443], ["O", 0.8087, 0.3355, 0.6916], ["O", 0.9052, 0.373, 0.4965], ["O", 0.7796, 0.7642, 0.5944], ["O", 0.7521, 0.037, 0.8494], ["O", 0.86, 0.1606, 0.788], ["O", 0.1655, 0.4015, 0.7853], ["O", 0.6343, 0.1397, 0.9731], ["O", 0.7949, 0.4173, 0.8549], ["Zr", 0.0432, 0.4348, 0.8312], ["O", 0.645, 0.713, 0.7183], ["Zr", 0.6516, 0.1435, 0.6781], ["O", 0.9517, 0.368, 0.771], ["Zr", 0.8515, 0.8381, 0.9115], ["O", 0.6416, 0.43, 0.5985], ["Zr", 0.0035, 0.4158, 0.5511], ["O", 0.855, 0.7667, 0.8241], ["O", 0.436, 0.875, 0.5996], ["O", 0.5451, 0.5203, 0.6859], ["O", 0.6144, 0.6165, 0.9744], ["O", 0.0151, 0.7461, 0.8913], ["Hf", 0.3581, 0.3982, 0.9081], ["Zr", 0.0111, 0.6803, 0.5447], ["O", 0.9372, 0.829, 0.9644], ["Zr", 0.3762, 0.1563, 0.6107], ["Zr", 0.6235, 0.8505, 0.5776], ["Zr", 0.8808, 0.3611, 0.9111], ["O", 0.199, 0.3691, 0.8717], ["O", 0.1241, 0.0777, 0.8714], ["O", 0.686, 0.2425, 0.814], ["O", 0.8249, 0.1915, 0.9016], ["Zr", 0.9092, 0.9181, 0.5951], ["O", 0.426, 0.5523, 0.9055], ["O", 0.9798, 0.2866, 0.5941], ["Zr", 0.1213, 0.8973, 0.8955], ["Zr", 0.1439, 0.2272, 0.9035], ["O", 0.5067, 0.0163, 0.9034]]}, "definitions": "The barrier for holes is the channel's valence edge less the insulator's, and that for electrons is the insulator's conduction edge less the channel's. By our own rule, the glass's valence edge passes over one filled level for every 20 anions, which in oxides usually puts it 0.2 to 0.7 eV under the highest, and with nitrogen can put it further. Its conduction edge passes over up to as many empty levels that are spread over fewer than ten atoms.", "run_times": ["r²SCAN and HSE06 on the channel's crystal in our DFT code (8 atoms): 91 s on 16 vCPUs (AMD EPYC).", "melt, quench and vibrations of the glass with PET-MAD, 6 runs (105 atoms): 776 to 2,480 s each on 4 vCPUs (AMD EPYC, Intel Xeon).", "r²SCAN relaxation of the glass in our DFT code, 6 runs (105 atoms): 126 to 591 s each on 16 vCPUs (AMD EPYC, Intel Xeon).", "levels of the glass in our DFT code, once with HSE06 and twice with dielectric-dependent PBE0, 6 runs (105 atoms): 230 to 538 s each on 16 vCPUs (AMD EPYC, Intel Xeon).", "melt and quench of the insulator on the channel with PET-MAD, 10 runs (235 atoms): 645 to 1,316 s each on 16 vCPUs (AMD EPYC, Intel Xeon).", "r²SCAN relaxation of the stack in our DFT code, 10 runs (235 atoms): 306 to 740 s each on 16 vCPUs (AMD EPYC, Intel Xeon)."]}